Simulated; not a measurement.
{"formula": "NiF2", "space_group": "P4_2/mnm", "property": "sound speeds, the Debye temperature, and rough estimates of the thermal conductivity", "method": {"name": "Christoffel's equation for sound, starting from the crystal as relaxed in r²SCAN+D4", "program": "dft", "run_in": "r²SCAN+D4", "by_quantity": ["Debye temperature, longitudinal speed of sound, transverse speed of sound: r²SCAN+D4, from the elastic constants"], "in_general": "The elastic constants, from strained cells in the ground state's own method, give the speeds and the Debye temperature. Cahill's model gives the conductivity of a glass, and Slack's formula a rough one for the crystal, with no scattering calculated and the anharmonicity guessed from Poisson's ratio. In our test on 51 measured crystals, with r²SCAN's elastic constants, Slack's was typically off by a factor of 2.6, either way. The ground state's own program gives the stresses. Our own scripts fit the elastic constants to them, and apply the published formulas."}, "structure": {"cell": {"a": 4.636, "c": 3.057}, "sites": [["Ni", "2a", 0, 0, 0], ["F", "4f", 0.3027, 0.3027, 0]], "relaxed_in": "r²SCAN+D4", "starting_structure": "a measured one from the Crystallography Open Database"}, "values": {"longitudinal_sound_speed_of_a_polycrystal_in_km/s": 6.11, "shear_sound_speed_of_a_polycrystal_in_km/s": 2.87, "Debye_mean_of_the_sound_speeds_in_km/s": 3.13, "highest_sound_speed_in_any_direction_in_km/s": 7.03, "lowest_sound_speed_in_any_direction_in_km/s": 1.43, "acoustic_impedance_of_a_polycrystal_in_MRayl": 29.9, "Debye_temperature_from_the_elastic_constants_in_K": 419, "least_lattice_thermal_conductivity_at_300_K_by_Cahill's_model_in_W/(m_K)": 1.12, "lattice_thermal_conductivity_at_300_K_by_Slack's_formula_in_W/(m_K)": 3.3}, "notes_on_the_results": {"notes": ["Sound, from the elastic constants by the DFT code's r²SCAN+D4: in a polycrystal 6.11 km/s lengthwise and 2.87 in shear, from a bulk modulus of 129 GPa, a shear modulus of 40.3 GPa and a density of 4.89 g/cm³. Its acoustic impedance is 29.9 MRayl.", "The three waves' speeds in km/s are 5.46, 4.66 and 3.02 along a; 6.80, 3.02 and 3.02 along c. Over all directions they range from 1.43 to 7.03.", "Debye temperature: 419 K, from a mean speed of 3.13 km/s, which is over the single crystal's directions and weights the slowest waves most.", "Cahill's model gives 1.12 W/(m K) at 300 K for the conductivity that its lattice would have as a glass, which is roughly the least that it could have.", "Slack's formula gives 3.3 W/(m K) at 300 K, for 6 atoms in the primitive cell and a Grüneisen parameter of 2.20, which is only guessed from Poisson's ratio, 0.36. No scattering of phonons was calculated.", "A scan of these strained cells with the program dftd4 found no sharp step in D4."]}, "run_times": {"this_calculation": ["r²SCAN+D4 relaxation in a fixed cell for the elastic constants, 2 runs (6 atoms, 300 k-points, spin-polarised): 50 s (5 steps) and 53 s (4 steps) on 16 vCPUs (Intel Xeon).", "r²SCAN+D4 relaxation in a fixed cell for the elastic constants, 3 runs (6 atoms, 300 k-points, spin-polarised): from 23 s (1 step) to 41 s (4 steps) on 4 vCPUs (Intel Xeon), summing to 1.7 min.", "dftd4, D4 dispersion coefficients under strain (6 atoms): 1 s on 4 vCPUs (Intel Xeon).", "Together these used 34 vCPU-minutes."]}}